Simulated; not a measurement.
{"formula": "Y2CoSi", "space_group": "Amm2", "property": "magnetic ordering temperature, exchange couplings and magnons", "method": {"name": "r²SCAN linear response, with a classical Monte Carlo", "program": "The DFT code and UppASD 6.0.2"}, "notes": ["The spins are turned slightly, with all the electrons free to relax, and the energy is mapped on E = −Σ J e·e over pairs of unit vectors, so a positive J favours parallel spins.", "The Curie–Weiss temperature is much rougher than an ordering temperature, and can have the wrong sign where couplings compete.", "A coupling's neighbours are the number of such pairs that an atom of its first site has, on average.", "An element's sites are numbered as they come in the structure.", "The remaining notes are on the crystal's structure and ground state.", "r²SCAN puts the magnetic metals Cr, Fe and Co too low in energy beside many of their compounds, so one that has been made can seem unstable, most of all where that element is among its competing phases.", "r²SCAN can give a metal moments that are too large, or that the real one lacks, and can choose the wrong order."], "caution": "Some of these results are doubtful; see the notes after them.", "structure": {"cell": {"a": 4.012, "b": 4.008, "c": 10.781}, "sites": [["Y", "2a", 0, 0, 0], ["Y", "2b", 0.5, 0, 0.2794], ["Co", "2a", 0, 0, 0.7065], ["Si", "2b", 0.5, 0, 0.574]], "relaxed_in": "r²SCAN", "starting_structure": "a calculated one from the Open Quantum Materials Database"}, "values": {"curie_temperature_K": 333, "mean_field_temperature_K": 507, "curie_weiss_temperature_K": 507, "model_keeps_the_order": true, "magnon_bandwidth_meV": 562, "mean_spins_with_what_they_induce_μB": {"Co": 0.87}, "chief_couplings": [{"pair": "Co–Co", "distance_Å": 4.01, "neighbours": 4, "J_meV": 27.7}, {"pair": "Co–Co", "distance_Å": 5.67, "neighbours": 4, "J_meV": 0.8}, {"pair": "Co–Co", "distance_Å": 7.01, "neighbours": 8, "J_meV": 0.7}, {"pair": "Co–Co", "distance_Å": 8.02, "neighbours": 2, "J_meV": 4.0}, {"pair": "Co–Co", "distance_Å": 8.02, "neighbours": 2, "J_meV": -3.5}, {"pair": "Co–Co", "distance_Å": 8.97, "neighbours": 4, "J_meV": 1.2}, {"pair": "Co–Co", "distance_Å": 8.97, "neighbours": 4, "J_meV": 0.4}]}, "ground_state": {"method": "r²SCAN", "program": "dft", "energy_above_hull_meV_per_atom": 73, "magnetic_order": "ferromagnetic"}, "notes_on_the_results": {"notes": ["In this calculation it is a metal. The moments on Y1 (0.21 μB) and Y2 (0.33 μB) count as induced, and not as spins. Induced moments are by Hirshfeld's partitioning.", "All of one atom's couplings add up to: Co +131 meV. The model fades them out between 12 and 24 Å, and each sum is of the faded ones, though the chief couplings are given whole.", "In the model this order is stable against every small turn, so no spiral, canting or other order lies lower.", "In one direction its order has next to no stiffness, since its layers or chains are hardly coupled or since couplings cancel, and a lone layer or chain of such spins never quite orders. So the Monte Carlo's figure is only an estimate: the temperature at which the order spreads across the finite sample that was simulated, or across one of its layers. Whether and where the real crystal orders would depend on its anisotropy and on quantum fluctuations, which are left out.", "The magnons are from linear spin-wave theory without anisotropy, and the stiffness D of ħω = Dq² is 483 meV Å², the geometric mean of three principal values that run from 36 to 2300. That is an exchange stiffness A of 1.9 pJ/m. But the long waves depend too much on distant couplings for that to be given as a value. The higher magnons would be broadened by the electrons' spin flips. The model holds these small moments at a fixed size, so its magnons may be far off.", "The response is on a k-mesh of 972 points, with a smearing of 0.1 eV.", "Moments this small change their size as they turn, which the model leaves out, so the temperatures may be wrong by a factor of two or more.", "A metal's distant couplings converge slowly. In our test on 142 metals of up to 16 atoms, by the force theorem, a k-mesh 1.5 times as fine, with the couplings faded out by 36 Å, changed the mean-field temperature by a median 1%. It changed those stiffnesses and magnon speeds that we would give as values by a median 3%, and one in ten by over 14%, and it reversed the order's stability against small turns in 9 of the metals."]}, "run_times": {"this_property": ["r²SCAN single point (4 atoms, 200 k-points, spin-polarised, light settings): 9 s on 4 vCPUs (AMD EPYC).", "r²SCAN single point with exchange couplings (4 atoms, 972 k-points, spin-polarised): 4.9 min on 4 vCPUs (Intel Xeon).", "UppASD, classical Heisenberg Monte Carlo temperature scan with the model's ground state and spin waves (1 spin and 328 couplings per cell, supercells of some thousands of spins): 5.7 min on 2 vCPUs (AMD EPYC).", "Together these used 31 vCPU-minutes."]}}